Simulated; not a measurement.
{"material": "Ir(001) on B-ended W₂B(001) (CuAl₂ structure)", "family": "metal films on ceramics with which they would react", "design": {"metal": "Ir(001)", "substrate": "W2B(001):B"}, "interface": "Ir(001) on B-ended W₂B(001) (CuAl₂ structure)", "metal_structure": "fcc", "model": "A clean film on a clean face, at 0 K. It is strained to a common cell with at least six of its atoms to a layer, and never to a smaller one or a multiple of that, even where the two lattices match, so it usually meets the face at many different sites. The work of adhesion is the work to part them, or twice the metal's surface energy if that is less. The contact angle follows from it by the Young–Dupré equation.", "method": "r²SCAN+rVV10 with PAW at 450 eV, in the DFT code. The learned potential PET-MAD searched for the face's reconstruction and the film's placing, and DFT relaxed the lowest that it found, with the ceramic's lower half held and the film's outer layers rigid. There is no dipole correction. Each material's crystal and surface energy, and an insulator's band edges, were calculated once beforehand, and aren't among this design's timed runs.", "check_against_measurements": {"summary": "This method failed its check. On 45 pairs that would react, changes in the work of adhesion were 1.3 J/m² from those of liquid drops, mostly read at second hand, where 0.45 was allowed and predicting none gives 0.94. Under half of the large changes had the right sign. The drops' works were divided by 0.78, for temperature. A real drop lies on the products of its reaction, while this film lies on the unreacted crystal. The angle was not scored, and the height and any barrier are unchecked.", "properties": {}}, "known_limit": "The work to part is the strained film's, while the metal's surface energy is the unstrained one. The contact angle, the cap on the work of adhesion and any interface energy therefore mix the two, and may be biased where the strain changes the film's area by over 5%, as it does in this cell. The size of that bias wasn't calculated.", "warnings": ["This face's ending names its highest atoms, or an ionic crystal's highest cation, which needn't make up its whole outer plane."], "caution": "Some of these results are doubtful; see the notes after them.", "work_of_adhesion_J_per_m2": 5.2, "work_to_part_J_per_m2": 5.2, "work_to_part_before_sides_relax_J_per_m2": 6.19, "work_to_part_by_PET_MAD_J_per_m2": 4.64, "given_back_as_sides_relax_J_per_m2": {"film": 0.49, "ceramic": 0.5}, "contact_angle_degrees": 62, "metal_surface_energy_J_per_m2": 3.55, "ceramic_surface_energy_mean_of_both_faces_J_per_m2": 3.58, "first_layer_above_highest_ceramic_atom_angstrom": 1.42, "first_layer_to_nearest_ceramic_atom": {"Ir–W": {"least_angstrom": 2.65, "mean_angstrom": 2.73, "film_atoms": 9, "film_atoms_near_the_least": 9, "near_means_within_angstrom": 0.35}, "Ir–B": {"least_angstrom": 2.04, "mean_angstrom": 2.27, "film_atoms": 9, "film_atoms_near_the_least": 6, "near_means_within_angstrom": 0.35}}, "in_the_top_angstrom_of_a_cell_of_the_bare_face": "2 B and 4 W", "area_angstrom2": 61.6, "film_principal_strains": [-0.0349, -0.0349], "angle_as_laid_between_film_shortest_in_plane_bond_and_face_shortest_repeat_degrees": 45.0, "k_mesh": [3, 3, 1], "crystals": ["W₂B is indexed in I4/mcm, with a = 5.551 Å, c = 4.748 Å, as DFT relaxed it. It started from the Crystallography Open Database's entry 1511333, which PET-MAD relaxed first."], "structure_relaxed_by_PET_MAD": {"cell_angstrom": [[5.551, 5.551, 0.0], [-5.551, 5.551, 0.0], [0.0, 0.0, 26.47]], "elements": ["W", "W", "W", "W", "W", "W", "W", "W", "B", "B", "B", "B", "W", "W", "W", "W", "W", "W", "W", "W", "B", "B", "B", "B", "W", "W", "W", "W", "W", "W", "W", "W", "B", "B", "B", "B", "W", "W", "W", "W", "W", "W", "W", "W", "B", "B", "B", "B", "Ir", "Ir", "Ir", "Ir", "Ir", "Ir", "Ir", "Ir", "Ir", "Ir", "Ir", "Ir", "Ir", "Ir", "Ir", "Ir", "Ir", "Ir", "Ir", "Ir", "Ir", "Ir", "Ir", "Ir", "Ir", "Ir", "Ir", "Ir", "Ir", "Ir", "Ir", "Ir", "Ir", "Ir", "Ir", "Ir"], "positions_angstrom": [[-1.029, 7.456, 5.502], [-1.029, 1.905, 5.502], [1.036, 3.651, 5.5], [1.036, 9.202, 5.5], [-3.649, 6.588, 5.5], [1.902, 6.588, 5.5], [3.643, 4.522, 5.502], [-1.908, 4.522, 5.502], [2.777, 2.777, 6.728], [-2.774, 2.777, 6.728], [0.0, 0.002, 6.361], [0.0, 5.552, 6.361], [1.798, 4.615, 7.799], [-3.752, 4.615, 7.799], [-1.795, 6.488, 7.797], [3.756, 6.488, 7.797], [-0.937, 9.304, 7.798], [-0.937, 3.754, 7.798], [0.937, 1.797, 7.798], [0.937, 7.348, 7.798], [0.0, 0.0, 9.002], [-0.0, 5.551, 9.002], [2.775, 2.775, 9.002], [-2.775, 2.775, 9.002], [-0.934, 7.401, 10.224], [-0.96, 1.826, 10.194], [0.96, 3.727, 10.2], [0.934, 9.254, 10.211], [-3.7, 6.49, 10.15], [1.832, 6.499, 10.253], [3.714, 4.601, 10.257], [-1.844, 4.62, 10.154], [2.816, 2.815, 11.476], [2.742, 8.29, 11.456], [-5.586, 5.517, 11.437], [0.039, 5.589, 11.455], [1.822, 4.601, 12.686], [-3.692, 4.637, 12.502], [-1.861, 6.465, 12.508], [3.716, 6.488, 12.642], [-0.93, 9.265, 12.791], [-0.903, 3.687, 12.398], [0.91, 1.87, 12.397], [0.942, 7.393, 12.791], [0.111, 0.069, 13.355], [-0.135, 5.494, 13.434], [-2.834, 8.194, 13.427], [-2.705, 2.887, 13.357], [3.677, 10.166, 14.674], [5.784, 8.556, 14.777], [1.841, 12.0, 14.671], [2.914, 7.508, 15.192], [4.741, 5.681, 15.194], [0.974, 9.29, 14.936], [6.569, 11.161, 15.167], [8.394, 9.337, 15.166], [4.588, 12.904, 14.906], [4.691, 11.174, 17.083], [6.58, 9.348, 17.158], [8.406, 7.46, 17.083], [2.866, 9.355, 17.117], [4.751, 7.521, 17.082], [6.586, 5.636, 17.117], [1.001, 7.489, 17.058], [2.883, 5.651, 17.158], [4.721, 3.769, 17.058], [4.724, 9.34, 19.053], [6.574, 7.49, 19.053], [2.873, 11.19, 19.053], [2.873, 7.49, 19.053], [4.724, 5.639, 19.053], [1.023, 9.34, 19.053], [6.574, 11.19, 19.053], [8.424, 9.34, 19.053], [4.724, 13.04, 19.053], [4.724, 11.19, 20.97], [6.574, 9.34, 20.97], [8.424, 7.49, 20.97], [2.873, 9.34, 20.97], [4.724, 7.49, 20.97], [6.574, 5.639, 20.97], [1.023, 7.49, 20.97], [2.873, 5.639, 20.97], [4.724, 3.789, 20.97]]}, "structure_relaxed_by_DFT": {"cell_angstrom": [[5.551, 5.551, 0.0], [-5.551, 5.551, 0.0], [0.0, 0.0, 26.47]], "elements": ["W", "W", "W", "W", "W", "W", "W", "W", "B", "B", "B", "B", "W", "W", "W", "W", "W", "W", "W", "W", "B", "B", "B", "B", "W", "W", "W", "W", "W", "W", "W", "W", "B", "B", "B", "B", "W", "W", "W", "W", "W", "W", "W", "W", "B", "B", "B", "B", "Ir", "Ir", "Ir", "Ir", "Ir", "Ir", "Ir", "Ir", "Ir", "Ir", "Ir", "Ir", "Ir", "Ir", "Ir", "Ir", "Ir", "Ir", "Ir", "Ir", "Ir", "Ir", "Ir", "Ir", "Ir", "Ir", "Ir", "Ir", "Ir", "Ir", "Ir", "Ir", "Ir", "Ir", "Ir", "Ir"], "positions_angstrom": [[-1.029, 7.456, 5.502], [-1.029, 1.905, 5.502], [1.036, 3.651, 5.5], [1.036, 9.202, 5.5], [-3.649, 6.588, 5.5], [1.902, 6.588, 5.5], [3.643, 4.522, 5.502], [-1.908, 4.522, 5.502], [2.777, 2.777, 6.728], [-2.774, 2.777, 6.728], [0.0, 0.002, 6.361], [0.0, 5.552, 6.361], [1.798, 4.615, 7.799], [-3.752, 4.615, 7.799], [-1.795, 6.488, 7.797], [3.756, 6.488, 7.797], [-0.937, 9.304, 7.798], [-0.937, 3.754, 7.798], [0.937, 1.797, 7.798], [0.937, 7.348, 7.798], [0.0, 0.0, 9.002], [0.0, 5.551, 9.002], [2.775, 2.775, 9.002], [-2.775, 2.775, 9.002], [-0.934, 7.399, 10.208], [-0.969, 1.811, 10.184], [0.968, 3.737, 10.178], [0.934, 9.255, 10.191], [-3.716, 6.499, 10.143], [1.823, 6.502, 10.235], [3.719, 4.591, 10.235], [-1.832, 4.607, 10.142], [2.814, 2.825, 11.445], [2.736, 8.277, 11.431], [-5.601, 5.512, 11.417], [0.046, 5.585, 11.414], [1.812, 4.591, 12.684], [-3.69, 4.638, 12.473], [-1.866, 6.458, 12.479], [3.727, 6.505, 12.66], [-0.949, 9.274, 12.766], [-0.922, 3.693, 12.39], [0.915, 1.856, 12.386], [0.946, 7.374, 12.76], [0.125, 0.059, 13.34], [-0.175, 5.48, 13.516], [-2.848, 8.155, 13.498], [-2.724, 2.901, 13.348], [3.68, 10.17, 14.68], [5.845, 8.621, 14.717], [1.845, 12.009, 14.677], [2.966, 7.546, 15.17], [4.779, 5.726, 15.167], [0.941, 9.257, 14.886], [6.648, 11.214, 15.13], [8.445, 9.407, 15.127], [4.58, 12.893, 14.849], [4.73, 11.213, 17.038], [6.611, 9.375, 17.122], [8.447, 7.494, 17.04], [2.9, 9.393, 17.105], [4.785, 7.549, 17.038], [6.627, 5.663, 17.102], [1.039, 7.526, 17.021], [2.918, 5.68, 17.13], [4.763, 3.799, 17.017], [4.758, 9.372, 19.027], [6.609, 7.522, 19.027], [2.908, 11.223, 19.027], [2.908, 7.522, 19.027], [4.758, 5.672, 19.027], [1.058, 9.372, 19.027], [6.609, 11.223, 19.027], [8.459, 9.372, 19.027], [4.758, 13.073, 19.027], [4.758, 11.223, 20.944], [6.609, 9.372, 20.944], [8.459, 7.522, 20.944], [2.908, 9.372, 20.944], [4.758, 7.522, 20.944], [6.609, 5.672, 20.944], [1.058, 7.522, 20.944], [2.908, 5.672, 20.944], [4.758, 3.822, 20.944]]}, "notes_on_the_results": {"warnings": ["The first layer's atoms have moved sideways against one another by 0.6 Å in rms, so that layer has turned or rearranged under the rest of the film, and the results are for that structure. In PET-MAD this placing takes 4.64 J/m² to part, against a median of 4.36 for all 16.", "The ceramic's top, from which the height is taken, is at its highest B, and 0.23 Å above the bare face's. Of the atoms in its outer 1 Å, 2 of 4 B have risen by 0.21 to 0.25 Å, 4 of 8 W have risen by 0.11 to 0.22 Å and 2 of 8 W have sunk by 0.16 Å. The rest have kept their heights within 0.1 Å.", "By PET-MAD's energies of known phases, these two would react, by 0.24 eV an atom. This is their contact before any new phase has grown."]}, "run_times": ["search of a film's placings with PET-MAD (84 atoms): 57 s on 16 vCPUs (AMD EPYC).", "r²SCAN+rVV10 relaxation of a slab, 5 runs (36 to 84 atoms): 26 to 444 s each on 16 vCPUs (AMD EPYC, Intel Xeon)."]}